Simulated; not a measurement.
{"formula": "Mg4TaRh5", "space_group": "P4/mmm", "property": "plasma frequency and Fermi velocity", "method": {"name": "r²SCAN", "program": "The DFT code and BoltzTraP2 26.3.1", "known_error": "In our tests on 28 metals, its plasma frequencies missed the measured ones by 13% in the median and were mostly too high, most of all in the magnets Fe and FeSn, at 1.7 and 2.6 times the measured."}, "notes": ["BoltzTraP2 interpolated the bands from 144 irreducible k-points. The sums over the Fermi surface are at 300 K, without spin–orbit coupling. The plasma frequency is Drude's, unscreened. All electrons are taken to have one mean free path λ, which isn't calculated. Correlations that make electrons heavier are left out."], "values": {"plasma_frequency_eV": 3.88, "rms_fermi_velocity_1e5_m_per_s": 4.94, "resistivity_times_mean_free_path_1e-16_ohm_m2": 17.4, "lowest_plasma_frequency_eV": 3.33, "highest_plasma_frequency_eV": 4.12, "resistivity_times_mean_free_path_along_best_axis_1e-16_ohm_m2": 15.5, "resistivity_times_mean_free_path_along_worst_axis_1e-16_ohm_m2": 23.1}, "structure": {"cell": {"a": 3.138, "c": 15.37}, "sites": [["Mg", "2g", 0, 0, 0.2081], ["Mg", "2g", 0, 0, 0.4016], ["Ta", "1a", 0, 0, 0], ["Rh", "1d", 0.5, 0.5, 0.5], ["Rh", "2h", 0.5, 0.5, 0.0957], ["Rh", "2h", 0.5, 0.5, 0.3009]], "relaxed_in": "r²SCAN", "starting_structure": "a calculated one from the Open Quantum Materials Database"}, "ground_state": {"method": "r²SCAN", "program": "dft", "energy_above_hull_meV_per_atom": 81, "magnetic_order": "none"}, "notes_on_the_results": {"notes": ["The plasma frequency is 4.12 eV in the ab plane and 3.33 along c, with a root mean square of 3.88. On their own k-mesh, these sums have 0.36 states per eV and atom at the Fermi level.", "The resistivity times λ is 15.5 × 10⁻¹⁶ Ω m² in the ab plane and 23.1 along c, with a harmonic mean of 17.4."]}, "run_times": {"this_property": ["r²SCAN single point with band energies (10 atoms, 324 k-points, bands at 63 k-points): 24 s on 4 vCPUs (Intel Xeon).", "r²SCAN single point with band energies, 2 runs (10 atoms, 324 k-points): 7 s (bands at 144 k-points) and 10 s (bands at 320 k-points) on 16 vCPUs (AMD EPYC).", "BoltzTraP2, band interpolation and Boltzmann transport, 2 runs (10 atoms, 10 bands): 3 s (63 irreducible k-points) and 5 s (144 irreducible k-points) on 4 vCPUs (AMD EPYC).", "Together these used 6.7 vCPU-minutes."]}}